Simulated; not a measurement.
{"formula": "NiRh2", "space_group": "Immm", "property": "optical response and colour of a metal", "method": {"name": "r²SCAN", "program": "dft", "known_error": "In our tests on 21 metals, its reflectance near 633 nm missed the measured one by 4 percentage points in the median, but by 19 to 28 in copper, TiN and AuAl₂, and in an earlier test by 38 in VN."}, "notes": ["The spectrum is that of independent particles, without local fields or spin–orbit coupling. The free electrons' damping isn't calculated, but taken as 0.1 eV. The transitions between bands are smeared by 0.1 eV, and their lifetimes, which would smooth peaks and dips, are left out.", "A reflectance is a flat surface's at normal incidence, and the colour is that of its mirror reflection in daylight. They and ε are means over polarisations. The film is free-standing and has that mean ε, and the sunlight is AM1.5G. The sphere is far smaller than the wavelength, and a value for a range is a mean over photon energy.", "These are the figures of the magnetic order that is given, and can change much with that order. The plasma energy and colour can be far off if the moments are false.", "The lowest plasmon is taken as the first energy at which ε₁ rises through zero with an ε₂ under 2, or under 5 if that zero is sharp. The strongest peak of energy loss can lie far higher. Over 8 eV ε₁ often grazes zero, so the plasmon can be many eV wide, and another zero could have counted. Its energy hasn't been tested against measurement.", "The remaining notes are on the crystal's structure and ground state.", "r²SCAN can give a metal moments that are too large, or that the real one lacks, and can choose the wrong order."], "structure": {"cell": {"a": 2.654, "b": 3.685, "c": 7.88}, "sites": [["Ni", "2a", 0, 0, 0], ["Rh", "4i", 0, 0, 0.3353]], "relaxed_in": "r²SCAN", "starting_structure": "a calculated one, made by putting other elements into a structure from the Materials Project or the Crystallography Open Database and relaxing it with the learned potential PET-OMat"}, "values": {"unscreened_plasma_energy_of_free_electrons_eV": 5.69, "least_unscreened_plasma_energy_over_polarisations_eV": 4.8, "polarisation_of_plasmon_and_onset": "along a", "lowest_plasmon_eV": 8.65, "interband_onset_eV": null, "reflectance_percent": {"450 nm": 71, "550 nm": 76, "633 nm": 78, "650 nm": 78}, "permittivity_at_633_nm": {"ε1": -28, "ε2": 32}, "interband_ε2": {"0.5 eV": 201, "0.75 eV": 108, "1 eV": 74, "1.25 eV": 63, "1.5 eV": 53, "2 eV": 31, "3 eV": 17, "5 eV": 4.9}, "plasmonic_quality_−ε1/ε2_at_633_nm": 0.86, "colour_CIELAB": {"L*": 90, "a*": 0, "b*": 4, "C*": 4}, "sunlight_absorbed_by_an_opaque_piece_percent": 22, "daylight_through_a_10_nm_film_percent": 12, "width_of_hyperbolic_range_eV": 0.0, "absorption_of_a_small_sphere_in_water_um2_per_um3": {"400 to 700 nm": 8.4, "700 to 1350 nm": 1.9}, "mean_interband_ε2_from_800_to_2500_nm": 90}, "ground_state": {"method": "r²SCAN", "program": "dft", "energy_above_hull_meV_per_atom": 41, "magnetic_order": "ferromagnetic"}, "notes_on_the_results": {"notes": ["The free electrons' plasma energy is 5.69 eV (6.8 along a, 5.3 along b and 4.8 along c). The plasmon is given for light polarised along a, where the crystal conducts best. With the transitions between bands, the lowest plasmon lies at 8.65 eV, where that polarisation's ε₁ rises through zero and ε₂, with the free electrons' part, is 1.8.", "For light polarised along a, the ε₂ of the transitions between bands is already over 1 at 0.3 eV, the lowest energy that is looked at, so no onset is given. A clear window, in which it stays under 1 just above the plasmon, is looked for only where the plasmon lies under 5 eV.", "The absorption of a small sphere of it in water has no strong, clear peak between 0.5 and 5 eV, but rises to 99 μm² per μm³ by 5 eV. The sphere's plasmon needs ε₁ near −3.5 and a small ε₂."]}, "run_times": {"this_property": ["r²SCAN single point with independent-particle optics (3 atoms, 7,776 k-points, 3,888-point k-mesh for the optics, 57 bands, k·p interpolation between the k-points, spin-polarised): 66 s on 16 vCPUs (AMD EPYC)."]}}